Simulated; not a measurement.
{"formula": "EuAuIn4", "space_group": "Cmcm", "property": "Bader charges", "method": {"name": "r²SCAN, with Bader's analysis of the density", "program": "our DFT code", "known_error": "In our tests on over 100 crystals, our DFT code's and VASP's mean charges of an element differed by 0.01 e in the median, and by about 0.3 e at most, in perchlorates, where our DFT code's match a calculation with all the electrons."}, "notes": ["Sites are numbered by element in the order of the structure's list, and are given only where an element's atoms differ by 0.05 e or more.", "A Bader charge is not an oxidation state: in a salt it's usually smaller, and in an alloy it also counts how the atoms share the space.", "Our own script averages the atoms' charges, and gives any maximum of the density on a bond between two like atoms of a non-metal or metalloid to those atoms.", "Electrons between the atoms, as in an electride, count as an atom's unless the density has a maximum there.", "The values leave out spin–orbit coupling.", "The remaining notes are on the crystal's structure and ground state.", "r²SCAN puts Eu's filled 4f levels too high, which narrows the gap of a compound of divalent Eu or closes it, and its volume can be 5% too small.", "r²SCAN can choose the wrong magnetic order in a metal."], "values": {"mean_charges_e": {"Eu": 1.27, "Au": -1.23, "In": -0.01}, "charges_of_unlike_sites_e": {"In1": -0.27, "In2": -0.08, "In3": 0.15}, "mean_basin_volumes_Å3": {"Eu": 22.0, "Au": 26.2, "In": 25.3}}, "structure": {"cell": {"a": 4.609, "b": 17.122, "c": 7.577}, "sites": [["Eu", "4c", 0, 0.3758, 0.25], ["Au", "4c", 0, 0.7252, 0.25], ["In", "4a", 0, 0, 0], ["In", "4c", 0, 0.5632, 0.25], ["In", "8f", 0, 0.1792, 0.0485]], "relaxed_in": "r²SCAN", "starting_structure": "a measured one from the Crystallography Open Database"}, "ground_state": {"method": "r²SCAN", "program": "our DFT code", "energy_above_hull_meV_per_atom": 0, "magnetic_order": "antiferromagnetic"}, "run_times": {"this_property": ["Our DFT code, r²SCAN single point with Bader charges (24 atoms, 192 k-points, spin-polarised): 4.9 min on 16 vCPUs (AMD EPYC)."]}}